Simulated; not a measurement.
{"formula": "BiAuS2", "space_group": "R-3m", "property": "infrared spectrum", "method": {"name": "r²SCAN+rVV10, from the harmonic vibrations at Γ and the Born charges, with the response to a field in r²SCAN", "program": "dft", "known_error": "In our tests of r²SCAN on 200 measured infrared and Raman lines of 41 crystals, half of the frequencies were within 1.6% and nine in ten within 7%, soft ones worst, but no intensity was compared with a measurement."}, "notes": ["By symmetry, the optical modes are A1g + Eg, seen in Raman spectra alone; and 2A2u + 2Eu, seen in infrared spectra alone.", "Only a few kinds of bond are examined in naming a mode's motion, so it may also stretch others.", "The lines are at their harmonic, transverse frequencies. Stability away from Γ wasn't calculated. Intensities are areas, averaged over directions and for a mole of the formula as it's written. A relative one has the largest as 100, and is null where symmetry forbids the line. Brackets give the direction of the field that is absorbed. Only the main shares of the kinetic energy are given.", "The remaining notes are on the crystal's structure and ground state.", "Without spin–orbit coupling, the gap in r²SCAN+rVV10 of a compound of Pb, Bi or Po can be far wider than the real one, as it is in PbTe and Bi₂Te₃.", "With spin–orbit coupling a gap in r²SCAN+rVV10 is usually too narrow, so it needn't be nearer the real one than the gap without."], "caution": "Some of these results are doubtful; see the notes after them.", "values": {"infrared_active_lines": 4, "strongest_line_cm-1": 176, "its_intensity_km_per_mol": 966, "total_intensity_km_per_mol": 1329, "highest_polar_longitudinal_frequency_cm-1": 383, "lines": [{"frequency_cm-1": 41, "symmetry": "Eu (⊥ c)", "relative_intensity": 16, "raman_active": false, "kinetic_energy": "Au 54%, Bi 46%"}, {"frequency_cm-1": 128, "symmetry": "A2u (∥ c)", "relative_intensity": 3, "raman_active": false, "kinetic_energy": "Bi 54%, Au 43%"}, {"frequency_cm-1": 176, "symmetry": "Eu (⊥ c)", "relative_intensity": 100, "raman_active": false, "kinetic_energy": "S 86%", "motion": "bends AuS₂ groups"}, {"frequency_cm-1": 209, "symmetry": "Eg", "relative_intensity": null, "raman_active": true, "kinetic_energy": "S 100%", "motion": "turns AuS₂ groups"}, {"frequency_cm-1": 372, "symmetry": "A2u (∥ c)", "relative_intensity": 18, "raman_active": false, "kinetic_energy": "S 84%", "motion": "stretches Au–S antisymmetrically"}, {"frequency_cm-1": 398, "symmetry": "A1g", "relative_intensity": null, "raman_active": true, "kinetic_energy": "S 100%", "motion": "stretches Au–S symmetrically"}]}, "structure": {"cell": {"a": 4.165, "c": 22.36}, "sites": [["Bi", "3a", 0, 0, 0], ["Au", "3b", 0, 0, 0.5], ["S", "6c", 0, 0, 0.3987]], "relaxed_in": "r²SCAN+rVV10", "starting_structure": "a calculated one from the Alexandria database"}, "ground_state": {"method": "r²SCAN+rVV10", "program": "dft", "energy_above_hull_meV_per_atom": 91, "magnetic_order": "none"}, "notes_on_the_results": {"notes": ["The Born charges, as means over directions and each element's atoms, are 4.89 for Bi, −0.40 for Au and −2.25 for S. A line's dipole needn't follow from the mean Born charges, since their principal values run from 2.75 to 5.97 for Bi, from −0.90 to 0.59 for Au and from −2.54 to −1.67 for S.", "Spin–orbit coupling more than halves the gap in r²SCAN+rVV10, so these values, which leave it out, may be far off.", "The remaining notes are on the crystal's structure and ground state.", "Another structure of this formula, one built by analogy with a form of AgBiS₂, in space group P3_221, lies 36 meV per atom below the crystal."]}, "run_times": {"this_property": ["r²SCAN+rVV10 finite-difference Γ-point phonons with their ground state (4 atoms, 196 k-points): 17 s on 16 vCPUs (Intel Xeon).", "r²SCAN DFPT permittivity and Born charges with their ground state (4 atoms, 196 k-points, further k-points of its own for the field's response): 44 s on 4 vCPUs (Intel Xeon).", "Together these used 7.5 vCPU-minutes."]}}